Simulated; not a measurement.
{"formula": "AgBiAuSe3", "space_group": "P2_1/m", "property": "relaxed structure and formation energy", "method": {"name": "r²SCAN+rVV10", "program": "dft"}, "notes": ["A learned potential took the relaxation's first steps, and DFT finished it. No distortion of lower symmetry was looked for, except any that an order of spins or orbitals brings, so the crystal may be unstable against one.", "The values with spin–orbit coupling rest on a further run, with no atom moved. All the others leave it out. In our tests on four compounds of Pb, formation energies lay 0.12 eV per atom below measured enthalpies on average without the coupling, and 0.03 below with it.", "The hull is built from a list of measured and predicted phases of these elements, in the same method. Most of those were relaxed by a learned potential and then loosely by DFT, which in a few left the potential's cell as it was.", "In our tests the cohesive energies of 22 transition metals missed by 0.4 eV per atom on average, and a compound carries its elements' errors in proportion.", "Without spin–orbit coupling, which lowers free atoms of Tl, Pb, Bi and Po, the cohesive energy is too high.", "The states at the Fermi level are averaged over about 0.1 eV.", "A label such as Se1 counts that element's sites, in the structure's order.", "Our list of phases has no other structure of this formula, so none was compared."], "values": {"formation_energy_eV_per_atom": -0.165, "energy_above_hull_meV_per_atom": 85, "cohesive_energy_eV_per_atom": 3.1, "band_gap_eV": 0.0, "states_at_fermi_level_per_eV_per_atom": 0.48, "unenhanced_sommerfeld_coefficient_mJ_per_K2_per_mol_of_atoms": 1.14, "density_g_per_cm3": 8.53, "volume_Å3_per_atom": 24.35, "magnetic_order": "none", "formation_energy_with_spin_orbit_eV_per_atom": -0.128, "band_gap_with_spin_orbit_eV": 0.0, "states_at_fermi_level_with_spin_orbit_per_eV_per_atom": 0.49, "dimensions_of_bonding": 3, "is_polar": false, "nearest_neighbours_Å": {"Au–Se": 2.5, "Ag–Se": 2.62, "Bi–Se": 2.76}, "neighbours": {"Ag": "6 Se at 2.62 to 2.86 Å [AgSe₆ octahedron, angles 85 to 96°]", "Bi": "5 Se (1 at 2.76, 2 at 2.88 and 2 at 2.97 Å) and 1 Au at 3.17 Å", "Au": "4 Se (2 at 2.50, 1 at 3.16 and 1 at 3.18 Å), 2 Au at 2.71 Å and 1 Bi at 3.17 Å [AuSe₄, with angles of 85, 92, 111 and 125°]", "Se1": "3 Ag (1 at 2.65 and 2 at 2.84 Å) and 2 Bi at 2.88 Å", "Se2": "3 Au (2 at 2.50 and 1 at 3.18 Å) and 1 Ag at 2.62 Å", "Se3": "3 Bi (1 at 2.76 and 2 at 2.97 Å), 2 Ag at 2.86 Å and 1 Au at 3.16 Å"}, "shortest_distances_of_other_pairs_Å": {"Ag–Au": 3.75, "Ag–Bi": 3.94}, "lowest_mixture_of_other_formulas": [{"formula": "AgBiSe2", "space_group": "R-3m", "share_of_atoms": 0.667, "formation_energy_eV_per_atom": -0.33, "structure_is_from": "the Materials Project"}, {"formula": "AuSe", "space_group": "C2/m", "share_of_atoms": 0.333, "formation_energy_eV_per_atom": -0.088, "structure_is_from": "the Materials Project"}], "energy_above_that_mixture_meV_per_atom": 85}, "structure": {"cell": {"a": 8.04, "b": 4.117, "c": 9.01, "beta": 101.61}, "sites": [["Ag", "2e", 0.159, 0.25, 0.1626], ["Bi", "2e", 0.6713, 0.25, 0.1746], ["Au", "2e", 0.6112, 0.25, 0.5122], ["Se", "2e", 0.0891, 0.25, 0.8624], ["Se", "2e", 0.2085, 0.25, 0.459], ["Se", "2e", 0.6008, 0.25, 0.8614]], "relaxed_in": "r²SCAN+rVV10", "before_relaxation": {"source": "a calculated one from the Alexandria database", "space_group": "P2_1/m", "cell": {"a": 8.269, "b": 4.167, "c": 9.283, "beta": 101.69}, "sites": [["Ag", "2e", 0.1605, 0.25, 0.1636], ["Bi", "2e", 0.6712, 0.25, 0.1665], ["Au", "2e", 0.6087, 0.25, 0.5121], ["Se", "2e", 0.093, 0.25, 0.8713], ["Se", "2e", 0.2168, 0.25, 0.4542], ["Se", "2e", 0.5982, 0.25, 0.8626]]}}, "notes_on_the_results": {"notes": ["Through its 6 Se, Ag shares edges with 4 Ag, 4 Bi and 2 Au, and corners with 4 Bi and 1 Au. Through its 5 Se, Bi shares edges with 4 Ag and 4 Bi, and corners with 4 Ag and 3 Au. Through its 4 Se, Au shares edges with 2 Ag and 2 Au, and corners with 1 Ag, 3 Bi and 2 Au (Au–Se–Au 111°).", "The formation energy is relative to fcc Ag, rhombohedral Bi, fcc Au and trigonal Se.", "No lower state came from starting with parallel or opposed spins."], "on_the_method": {"known_error": "On compounds with a large volume per atom in our tests, it missed measured formation enthalpies by 0.06 eV per atom and volumes by 1.7% on average. Its competing phases and elements may have used any of our builds. Put on one zero, their energies agreed within 0.13 meV per atom in nine of ten, but about one magnetic run in fifty ended in another state."}}, "run_times": {"relaxation_and_ground_state": ["The learned potential PET-MAD, first guess at the structure, which DFT may not use (12 atoms): 12 s on 4 vCPUs (AMD EPYC).", "r²SCAN+rVV10 single point (12 atoms, 36 k-points, spin-polarised): 27 s on 4 vCPUs (Intel Xeon).", "r²SCAN+rVV10 single point, 12 runs: from 6 s (12 atoms, 120 k-points, light settings) to 54 s (24 atoms, 60 k-points, spin-polarised, light settings) on 16 vCPUs (Intel Xeon), summing to 4.8 min.", "r²SCAN+rVV10 relaxation (12 atoms, 140 k-points, 8 steps): 24 s on 16 vCPUs (Intel Xeon).", "r²SCAN+rVV10 single point with band energies (12 atoms, 150 k-points, bands at 222 k-points): 45 s on 16 vCPUs (Intel Xeon).", "r²SCAN+rVV10 single point with density of states (12 atoms, 72 k-points, 576-point k-mesh for the density of states): 15 s on 16 vCPUs (Intel Xeon).", "r²SCAN+rVV10+SOC single point with density of states (12 atoms, 72 k-points, 576-point k-mesh for the density of states): 82 s on 16 vCPUs (Intel Xeon).", "Together these used 2.1 vCPU-hours."]}}